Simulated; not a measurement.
{"material": "amorphous Mg₅₇W₃₀Ta₁₃", "family": "amorphous metals", "design": {"base": "Mg", "second": "W", "second_percent": 30, "third": "Ta", "third_percent": 13, "fourth": null, "fourth_percent": 0}, "nominal_atomic_percent": {"Mg": 57.0, "Ta": 13.0, "W": 30.0}, "method": "One cell of this glass, which learned potentials quenched from the melt and DFT then relaxed. One cell's values scatter about the glass's. So fast a quench leaves more disorder than a real glass has, and the composition may really crystallise or unmix. VASP then calculated the cells in r²SCAN at one k-point, without spin. A cell counts as relaxed if no force is over 0.15 eV/Å. For the moduli, our DFT code relaxed the atoms of this cell further, to a tolerance of 0.01 eV/Å, in r²SCAN at one k-point, at VASP's volume and with spin treated as in VASP. No atom moved by more than 0.05 Å. Our DFT code then relaxed the atoms again under each of six strains, at ±1%. A cell gives no moduli if an atom then moves by over 0.15 Å. One k-point is coarse for a metal, so a finer mesh could move the moduli either way. The moduli are Voigt's averages, an upper bound. Neighbours are counted within the mean of their solid-angle shells, and their means are over the atoms. The mean bond length averages each kind of bond's median. The formation energy is from the elements' crystals and molecules, whose runs had their own cutoff and k-meshes, with no correction.", "check_against_measurements": {"summary": "Against measurements on amorphous metals, this method's mean error, and its root-mean-square error in a change, were: density 3% high and 9% (31 cases); Young's modulus 9% low and 17% (58 cases, and 2 with no value). Over amorphous materials of all sorts, they were 1% high and 2% for 50 bond lengths, and 1% high and 13% for 53 coordination numbers. No formation energy or thermal conductivity was compared. Magnetisations were compared almost only for alloys rich in Fe, Co and Ni. The spins start parallel, so a dilute alloy can keep a moment here and really be no ferromagnet, as Co₄₅Y₅₅ did, with 0.12 T. Moduli for which DFT relaxed the atoms under strain, as here, weren't compared with measurements. In those that were, a learned potential proposed how the atoms shift, which relaxes them less fully, and so gives stiffer values. So this record's method is probably further below measured moduli, on average, than that comparison shows.", "properties": {"density": {"bar": "missed, with an error in a change of 9%, against a bar of 5.5% and 80% for predicting no change", "least_change_taken_as_resolved": "10%"}, "Young's modulus": {"bar": "unchecked", "least_change_taken_as_resolved": "22%"}}}, "caution": "Some of these results are doubtful; see the notes after them.", "atoms_in_the_cell": {"Mg": 55, "Ta": 12, "W": 29}, "density_g_per_cm3": 7.746, "youngs_modulus_gpa": 72.685, "mean_coordination": 12.229, "mean_bond_length_angstrom": 3.004, "formation_energy_ev_per_atom": 0.364, "bulk_modulus_gpa": 70.307, "shear_modulus_gpa": 27.373, "failures": [], "structure_from_the_learned_potential": {"cubic_cell_side_angstrom": 12.456, "positions_angstrom": {"Mg": [[3.56, 10.335, 0.88], [2.42, 0.876, 11.315], [6.53, 4.549, 5.056], [11.287, 1.207, 11.973], [11.862, 8.364, 10.295], [0.903, 12.363, 4.337], [5.378, 4.136, 8.003], [3.821, 0.636, 3.404], [9.953, 3.738, 0.494], [1.453, 0.24, 1.446], [1.521, 3.576, 10.579], [5.721, 8.918, 2.766], [7.814, 2.619, 6.99], [7.994, 11.873, 12.079], [3.211, 10.168, 4.387], [11.963, 3.09, 5.11], [10.17, 4.69, 6.803], [5.684, 11.47, 5.259], [4.904, 2.125, 5.914], [9.929, 0.756, 4.808], [4.978, 11.961, 11.266], [4.821, 6.996, 8.15], [2.935, 1.958, 8.488], [7.247, 9.18, 6.542], [10.468, 1.571, 7.758], [1.593, 8.255, 12.131], [7.909, 7.182, 3.999], [9.739, 6.262, 1.843], [10.004, 12.042, 9.863], [11.491, 1.628, 2.471], [10.795, 3.754, 10.034], [12.167, 5.773, 12.02], [6.882, 1.545, 3.969], [7.803, 1.945, 10.293], [8.728, 1.325, 1.745], [9.41, 3.712, 3.841], [4.353, 9.784, 7.451], [10.526, 8.789, 3.31], [0.773, 9.92, 2.285], [7.898, 4.846, 9.363], [8.19, 12.08, 6.972], [6.343, 11.591, 1.943], [5.354, 0.361, 8.284], [0.186, 10.903, 11.529], [7.006, 10.683, 9.471], [9.663, 9.537, 8.201], [10.096, 6.755, 8.833], [7.654, 6.463, 6.953], [6.065, 1.892, 0.606], [7.007, 4.086, 2.348], [11.181, 10.589, 5.794], [4.762, 3.278, 10.665], [2.949, 6.025, 10.88], [8.371, 10.612, 4.017], [10.432, 11.22, 1.441]], "Ta": [[2.059, 8.314, 8.917], [0.395, 3.32, 7.956], [8.805, 6.777, 11.568], [6.478, 9.104, 12.105], [2.458, 11.413, 9.003], [0.541, 5.683, 6.385], [0.292, 7.123, 2.089], [4.334, 8.831, 10.536], [9.31, 9.413, 11.194], [3.799, 5.278, 5.669], [2.207, 2.956, 5.79], [4.191, 7.429, 0.64]], "W": [[1.691, 5.327, 3.971], [4.065, 3.514, 3.316], [7.393, 7.926, 9.669], [0.385, 8.148, 4.742], [6.897, 6.721, 1.194], [8.475, 8.91, 1.341], [4.839, 4.691, 0.621], [0.519, 5.925, 9.083], [0.664, 0.674, 6.999], [10.985, 8.545, 0.493], [3.35, 2.58, 0.929], [1.5, 10.263, 6.638], [10.36, 7.692, 5.957], [3.046, 12.352, 6.447], [7.29, 4.573, 12.083], [1.623, 2.668, 3.141], [0.844, 3.064, 0.695], [2.598, 7.651, 6.229], [2.607, 4.969, 8.174], [12.349, 10.794, 8.596], [12.275, 8.274, 7.5], [0.277, 0.832, 9.437], [2.835, 7.617, 3.359], [2.324, 5.236, 1.389], [11.212, 6.001, 4.308], [4.981, 7.636, 5.184], [4.935, 6.081, 3.046], [12.058, 4.507, 2.427], [5.823, 6.395, 10.936]]}}, "structure_relaxed_by_dft": {"cubic_cell_side_angstrom": 12.375, "positions_angstrom": {"Mg": [[3.548, 10.23, 0.88], [2.333, 0.856, 11.262], [6.541, 4.484, 4.975], [11.124, 1.151, 11.934], [11.745, 8.404, 10.159], [0.898, 12.103, 4.265], [5.331, 4.037, 7.958], [3.869, 0.573, 3.231], [9.983, 3.68, 0.597], [1.449, 0.194, 1.459], [1.479, 3.551, 10.636], [5.693, 8.835, 2.663], [7.784, 2.619, 6.863], [7.935, 11.951, 11.904], [3.199, 10.11, 4.278], [11.879, 3.056, 5.172], [10.081, 4.688, 6.751], [5.641, 11.369, 5.191], [4.885, 2.12, 5.839], [9.686, 0.758, 4.779], [4.926, 11.902, 11.171], [4.811, 6.953, 8.104], [2.87, 1.93, 8.486], [7.189, 9.124, 6.548], [10.394, 1.572, 7.651], [1.543, 8.217, 12.005], [7.888, 7.144, 3.957], [9.721, 6.181, 1.849], [9.913, 12.051, 9.764], [11.42, 1.473, 2.585], [10.608, 3.719, 10.071], [12.08, 5.691, 12.05], [6.797, 1.524, 3.882], [7.584, 1.93, 9.982], [8.675, 1.328, 1.758], [9.383, 3.708, 3.886], [4.367, 9.761, 7.391], [10.528, 8.735, 3.266], [0.755, 9.845, 2.125], [7.878, 4.833, 9.231], [8.062, 12.03, 6.949], [6.448, 11.468, 1.888], [5.238, 0.346, 8.158], [0.071, 10.86, 11.452], [6.916, 10.636, 9.394], [9.579, 9.541, 8.16], [10.074, 6.73, 8.708], [7.551, 6.403, 6.853], [6.0, 1.877, 0.608], [7.086, 4.005, 2.274], [11.073, 10.59, 5.76], [4.67, 3.229, 10.625], [2.954, 5.972, 10.849], [8.31, 10.368, 4.055], [10.267, 11.099, 1.42]], "Ta": [[2.064, 8.258, 8.839], [0.325, 3.39, 8.019], [8.817, 6.727, 11.446], [6.488, 9.004, 11.95], [2.386, 11.307, 8.945], [0.562, 5.745, 6.478], [0.382, 7.079, 2.15], [4.268, 8.74, 10.472], [9.2, 9.453, 11.115], [3.851, 5.295, 5.624], [2.198, 3.08, 5.889], [4.152, 7.323, 0.606]], "W": [[1.631, 5.258, 4.074], [4.036, 3.505, 3.326], [7.37, 7.874, 9.543], [0.448, 8.183, 4.688], [6.898, 6.623, 1.178], [8.464, 8.76, 1.331], [4.907, 4.692, 0.619], [0.531, 5.924, 9.154], [0.732, 0.731, 6.931], [10.907, 8.449, 0.439], [3.276, 2.631, 0.957], [1.569, 10.229, 6.606], [10.183, 7.752, 5.922], [3.012, 12.362, 6.236], [7.38, 4.489, 11.94], [1.621, 2.521, 3.283], [0.749, 2.925, 0.823], [2.629, 7.658, 6.162], [2.602, 4.948, 8.232], [12.207, 10.845, 8.492], [12.164, 8.37, 7.368], [0.213, 0.898, 9.378], [2.933, 7.538, 3.334], [2.279, 5.028, 1.486], [11.193, 6.041, 4.375], [4.958, 7.653, 5.126], [5.003, 5.974, 2.951], [12.007, 4.414, 2.538], [5.873, 6.29, 10.826]]}}, "notes_on_the_results": {"known_limit": "A later test found that the cells of amorphous Mg₅₇W₃₀Ta₁₃ have partly unmixed. On average, Mg is 86% of the atoms in a cell's richer half and 32% in the other, where a random mix would give about 66% and 48%. The means over the cells may therefore depend on their size, and needn't be a uniform film's."}, "run_times": ["tight r²SCAN relaxation in our DFT code, 6 runs (96 to 104 atoms): 26 to 68 s each on 16 vCPUs (AMD EPYC, Intel Xeon).", "r²SCAN relaxations in our DFT code at a strain of each sign, 26 runs (96 to 104 atoms): 46 to 271 s each on 16 vCPUs (AMD EPYC, Intel Xeon)."]}